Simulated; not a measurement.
{"formula": "LiCu3Br4", "space_group": "I-42m", "property": "electric field gradients and quadrupole couplings", "method": {"name": "r²SCAN", "program": "dft", "known_error": "In our tests on 74 crystals, 83 quadrupole couplings of various elements lay typically 10% from the measured ones, and within 25% four times in five, though small ones can be far off."}, "notes": ["The gradients are for atoms at rest. Vzz is the tensor's principal value of largest size. A coupling is the size of eQVzz/h, for the isotope's tabulated quadrupole moment Q (Stone, IAEA, INDC(NDS)-0833, 2021). A site's number counts its element's sites in the structure's order.", "The remaining notes are on the crystal's structure and ground state.", "r²SCAN binds monovalent Cu in halides too weakly against divalent Cu and the metal, by 0.3 to 0.5 eV for each Cu atom in our tests against measurement. So it makes the real CuCl, CuBr and CuI unstable, and halides with less Cu too stable.", "r²SCAN puts Cu's and Ag's filled d levels too high, so such a compound's gap is typically 1 to 2 eV too narrow, and can close."], "structure": {"cell": {"a": 5.7, "c": 11.398}, "sites": [["Li", "2a", 0, 0, 0], ["Cu", "2b", 0, 0, 0.5], ["Cu", "4d", 0, 0.5, 0.25], ["Br", "8i", 0.2449, 0.2449, 0.3727]], "relaxed_in": "r²SCAN", "starting_structure": "a calculated one from the Alexandria database"}, "values": {"sites": {"Li": {"Vzz_1e21_V_per_m2": 0.0}, "Cu1": {"Vzz_1e21_V_per_m2": -0.41, "asymmetry": 0.0, "Vzz_axis": "along c", "isotope": "63Cu", "quadrupole_coupling_size_MHz": 2.18, "highest_NQR_line_MHz": 1.09}, "Cu2": {"Vzz_1e21_V_per_m2": 0.22, "asymmetry": 0.0, "Vzz_axis": "along c", "isotope": "63Cu", "quadrupole_coupling_size_MHz": 1.19, "highest_NQR_line_MHz": 0.593}, "Br": {"Vzz_1e21_V_per_m2": -9.66, "asymmetry": 0.04, "isotope": "79Br", "quadrupole_coupling_size_MHz": 72.1, "highest_NQR_line_MHz": 36.0}}}, "ground_state": {"method": "r²SCAN", "program": "dft", "energy_above_hull_meV_per_atom": 40, "magnetic_order": "none"}, "notes_on_the_results": {"notes": ["By Löwdin's projections, Cu1's d orbitals hold 9.93 electrons, and dxy + dx²−y² − (dxz + dyz)/2 − dz² is 0.00, with z along the axis of Vzz; Cu2's d orbitals hold 9.93 electrons, and dxy + dx²−y² − (dxz + dyz)/2 − dz² is 0.00, with z along the axis of Vzz. These counts move charge from anions to cations, so they compare only between sites with like neighbours, and to about 0.03 electron. A positive imbalance makes Vzz more positive, but uneven p orbitals, which aren't counted, often outweigh it.", "At Li, Vzz is under 0.005 in size, and is counted as zero."]}, "run_times": {"this_property": ["r²SCAN single point with electric field gradients (8 atoms, 200 k-points): 24 s on 4 vCPUs (Intel Xeon).", "r²SCAN single point (8 atoms, 200 k-points): 17 s on 4 vCPUs (Intel Xeon).", "Together these used 2.7 vCPU-minutes."]}}